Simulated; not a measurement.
{"formula": "Hg2P3Cl", "space_group": "C2/c", "property": "Bader charges", "method": {"name": "r²SCAN, with Bader's analysis of the density", "program": "our DFT code", "known_error": "In our tests on over 100 crystals, our DFT code's and VASP's mean charges of an element differed by 0.01 e in the median, and by about 0.3 e at most, in perchlorates, where our DFT code's match a calculation with all the electrons."}, "notes": ["A Bader charge is not an oxidation state: in a salt it's usually smaller, and in an alloy it also counts how the atoms share the space.", "Our own script averages the atoms' charges, and gives any maximum of the density on a bond between two like atoms of a non-metal or metalloid to those atoms.", "The values leave out spin–orbit coupling.", "The remaining notes are on the crystal's structure and ground state.", "The gap in r²SCAN is typically 20 to 30% too narrow, by our tests."], "values": {"mean_charges_e": {"Hg": 0.4, "P": -0.05, "Cl": -0.67}, "mean_basin_volumes_Å3": {"Hg": 23.3, "P": 19.9, "Cl": 27.5}}, "structure": {"cell": {"a": 7.902, "b": 8.888, "c": 7.697, "beta": 97.99}, "sites": [["Hg", "8f", 0.2238, 0.1352, 0.1673], ["P", "4e", 0, 0.306, 0.25], ["P", "8f", 0.117, 0.4426, 0.4736], ["Cl", "4e", 0, 0.8722, 0.25]], "relaxed_in": "r²SCAN", "starting_structure": "a calculated one from the Materials Project"}, "ground_state": {"method": "r²SCAN", "program": "our DFT code", "energy_above_hull_meV_per_atom": 0, "magnetic_order": "none"}, "run_times": {"this_property": ["Our DFT code, r²SCAN single point with Bader charges (12 atoms, 192 k-points): 10 s on 16 vCPUs (AMD EPYC)."]}}